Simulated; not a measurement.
{"formula": "RbI", "space_group": "Fm-3m", "property": "relaxed structure and ground state", "method": {"name": "B3LYP", "program": "dft", "in_general": "The crystal is relaxed with density functional theory in a plane-wave PAW code, using B3LYP, a hybrid functional that was fitted to molecules, with a fifth of exact exchange, with spin. DFT starts from a learned potential's guess (PET-MAD or PET-OMat) where that lies near the starting structure, and from the starting structure too where the guess goes far. A few collinear magnetic orders are tried wherever a moment survives, and the relaxation keeps the starting symmetry unless such an order lowers it. All this is at 0 K, for perfectly ordered crystals, without zero-point energy, spin–orbit coupling, a Hubbard U or long-range dispersion forces. Here r²SCAN relaxes each crystal first and searches its magnetic orders. B3LYP then relaxes it again on a coarser k-mesh, and its energy is corrected to the usual mesh by the change that r²SCAN shows between the two. In HSE06, where we tested it, that leaves an error of about 2 meV per atom in an insulator, and up to 20 in a metal. Where both functionals give a crystal no moments and a gap of over 0.15 eV, and r²SCAN shows that the coarser mesh displaces its structure, that is corrected in the same way.", "caveats": ["Spin–orbit coupling, which is left out, may narrow this gap. In our tests on 207 iodides, pooled over methods from PBE and r²SCAN to hybrids and G₀W₀, it took 0.2 eV off the gap in the median, and up to 0.5."]}, "structure": {"cell": {"a": 7.574}, "sites": [["Rb", "4a", 0, 0, 0], ["I", "4b", 0.5, 0.5, 0.5]], "relaxed_in": "B3LYP", "starting_structure": "a measured one from the Crystallography Open Database", "before_relaxation": {"space_group": "Fm-3m", "cell": {"a": 7.329}, "sites": [["Rb", "4a", 0, 0, 0], ["I", "4b", 0.5, 0.5, 0.5]]}}, "values": {"volume_Å3_per_atom": 54.32, "density_g_per_cm3": 3.25, "formation_energy_eV_per_atom": -1.733, "band_gap_eV": 5.01, "least_direct_gap_eV": 5.01, "magnetic_order": "none"}, "measured": ["Measured at an unlisted temperature: a = 7.342 Å (Wyckoff, Crystal Structures, volume 1, 1963; COD 9008710). The relaxed volume is 9.8% larger.", "The calculation began from the structure of COD 9009738 (the Crystallography Open Database).", "That cell is probably in kX units, and so 0.2% too short, which makes its volume 0.6% too small."], "notes_on_the_results": {"notes": ["Relaxed RbI: space group Fm-3m, 2 atoms in the primitive cell, 54.32 Å³ per atom, 3.25 g/cm³", "Neighbours: Rb has 6 I at 3.79 Å [RbI₆ octahedron]. I has 6 Rb at 3.79 Å.", "Formation energy: −1.733 eV per atom, from bcc Rb (space group Im-3m) and solid I₂ (space group Cmce).", "Magnetism: no moments.", "r²SCAN had relaxed the crystal to 50.66 Å³ per atom.", "Band gap (B3LYP): 5.01 eV, direct, at Γ. Spin–orbit coupling, which is left out, may narrow this gap. In our tests on 207 iodides, pooled over methods from PBE and r²SCAN to hybrids and G₀W₀, it took 0.2 eV off the gap in the median, and up to 0.5. On this structure r²SCAN's gap is 4.30 eV, and direct."]}, "run_times": {"this_calculation": ["r²SCAN single point, 3 runs (2 atoms): from 1 s (3×3×3 k-mesh) to 8 s (5×5×5 k-mesh, spin-polarised) on 4 vCPUs (Intel Xeon), summing to 13 s.", "r²SCAN relaxation, 2 runs (2 atoms): 7 s (7×7×7 k-mesh, 2 steps) and 11 s (5×5×5 k-mesh, 4 steps) on 4 vCPUs (Intel Xeon).", "B3LYP relaxation (2 atoms, 3×3×3 k-mesh, 5 steps): 25 s on 16 vCPUs (Intel Xeon).", "r²SCAN single point with band energies, 2 runs (2 atoms, 5×5×5 k-mesh): 1 s (bands at 29 k-points) and 3 s (bands at 2 k-points) on 4 vCPUs (Intel Xeon).", "B3LYP single point (2 atoms, 4×4×4 k-mesh): 15 s on 16 vCPUs (Intel Xeon).", "Together these used 13 vCPU-minutes."]}}